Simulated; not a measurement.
{"formula": "Co(PF6)2", "space_group": "P-1", "property": "Bader charges", "method": {"name": "r²SCAN+U+rVV10 (U = 2.3 eV on Co), with Bader's analysis of the density", "program": "our DFT code", "known_error": "In our tests on over 100 crystals, our DFT code's and VASP's mean charges of an element differed by 0.01 e in the median, and by about 0.3 e at most, in perchlorates, where our DFT code's match a calculation with all the electrons."}, "notes": ["A Bader charge is not an oxidation state: in a salt it's usually smaller, and in an alloy it also counts how the atoms share the space.", "Our own script averages the atoms' charges, and gives any maximum of the density on a bond between two like atoms of a non-metal or metalloid to those atoms.", "The remaining notes are on the crystal's structure and ground state.", "In our tests on five chlorides and bromides, the gap in r²SCAN with a U was up to 1.5 eV too narrow. We have tested no fluoride, whose gap may be several eV too narrow.", "r²SCAN+U+rVV10 can choose the wrong magnetic order, or give one to a crystal that really has none."], "caution": "The crystal's structure or ground state is in some doubt; see the notes after the results.", "values": {"mean_charges_e": {"Co": 1.62, "P": 3.99, "F": -0.8}, "mean_basin_volumes_Å3": {"Co": 9.2, "P": 2.2, "F": 12.5}}, "structure": {"cell": {"a": 4.726, "b": 5.056, "c": 8.152, "alpha": 74.55, "beta": 90.04, "gamma": 62.06}, "sites": [["Co", "1a", 0, 0, 0], ["P", "2i", 0.2572, 0.5054, 0.7397], ["F", "2i", 0.0053, 0.2832, 0.421], ["F", "2i", 0.0101, 0.7138, 0.8609], ["F", "2i", 0.083, 0.2781, 0.7941], ["F", "2i", 0.4234, 0.7155, 0.7155], ["F", "2i", 0.491, 0.7263, 0.0701], ["F", "2i", 0.501, 0.7253, 0.3517]], "relaxed_in": "r²SCAN+U+rVV10 (U = 2.3 eV on Co)", "starting_structure": "a guess, made by putting other elements into a known structure and scaling its cell"}, "ground_state": {"method": "r²SCAN+U+rVV10", "program": "our DFT code", "energy_above_hull_meV_per_atom": 16, "magnetic_order": "antiferromagnetic", "kind_of_order_is_decided_in_this_method": false}, "notes_on_the_results": {"notes": ["The remaining notes are on the crystal's structure and ground state.", "The magnetic order is undecided, since the lowest states are too close to rank with confidence."]}, "run_times": {"this_property": ["Our DFT code, r²SCAN+U+rVV10 single point with Bader charges (30 atoms, 128 k-points, spin-polarised): 2.5 min on 16 vCPUs (AMD EPYC)."]}}